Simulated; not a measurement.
{"formula": "C9H16O5", "space_group": "P2_1", "property": "refractive index and optical absorption", "method": {"name": "r²SCAN+rVV10 by independent particles, moved to HSE06's gap, without excitons, local fields, phonons or spin–orbit coupling", "program": "dft", "known_error": "In our tests on three crystals of molecules or rare-gas atoms the refractive index was 6 to 9% too high, partly because their relaxed cells are denser than the measured ones."}, "notes": ["The onsets rest on HSE06's gap, which is too narrow in such crystals, and leave out excitons, which lower a real edge and so take back much of that error, or reverse it. In our two tests, that gap lay 0.3 and 0.4 eV above the measured edge of absorption.", "The remaining notes are on the crystal's structure and ground state.", "In a crystal of molecules, the gap in r²SCAN+rVV10 was typically 35 to 45% narrower than by G₀W₀ in our tests."], "values": {"refractive_index_at_long_wavelengths": 1.58, "electronic_permittivity": 2.5, "refractive_index_at_589_nm": 1.59, "birefringence_at_long_wavelengths": 0.009, "birefringence_at_589_nm": 0.009, "abbe_number": 79, "onset_of_direct_absorption_at_1_per_μm_eV": 7.6, "onset_above_band_gap_eV": 0.33, "onset_of_direct_absorption_at_10_per_μm_eV": 8.26, "direct_absorption_at_589_nm_per_μm": 0, "efficiency_of_an_ideal_solar_cell_0.5_μm_thick_by_direct_absorption_percent": 0.0}, "structure": {"cell": {"a": 6.05, "b": 9.539, "c": 8.093, "beta": 102.49}, "sites": [["C", "2a", 0.0093, 0, 0.1224], ["C", "2a", 0.0911, 0.1817, 0.705], ["C", "2a", 0.1526, 0.3243, 0.6454], ["C", "2a", 0.1639, 0.9395, 0.2789], ["C", "2a", 0.2223, 0.4294, 0.9206], ["C", "2a", 0.2666, 0.3147, 0.4976], ["C", "2a", 0.2702, 0.6767, 0.9134], ["C", "2a", 0.374, 0.5467, 1.0097], ["C", "2a", 0.3748, 0.7195, 0.7661], ["H", "2a", -0.0243, 0.1275, 0.6028], ["H", "2a", 0.0108, 0.1868, 0.8129], ["H", "2a", 0.0899, 0.9887, 0.0137], ["H", "2a", 0.1568, 0.2633, 0.3901], ["H", "2a", 0.2222, 0.3375, 1.0017], ["H", "2a", 0.2465, 0.8446, 0.2461], ["H", "2a", 0.2452, 0.1199, 0.7402], ["H", "2a", 0.213, 0.8671, 0.6091], ["H", "2a", 0.2866, 0.7652, 1.0014], ["H", "2a", 0.2959, 0.0147, 0.3322], ["H", "2a", 0.3072, 0.4198, 0.4603], ["H", "2a", 0.3175, 0.6483, 0.6595], ["H", "2a", 0.4226, 0.2545, 0.536], ["H", "2a", 0.4601, 0.4849, 0.2396], ["H", "2a", 0.4403, 0.212, 0.1957], ["H", "2a", 0.4507, 0.0296, 0.0018], ["O", "2a", 0.0332, 0.6462, 0.8539], ["O", "2a", 0.0446, 0.9108, 0.4098], ["O", "2a", 0.3063, 0.3971, 0.7741], ["O", "2a", 0.3184, 0.8612, 0.7192], ["O", "2a", 0.3592, 0.5582, 0.1808]], "relaxed_in": "r²SCAN+rVV10", "starting_structure": "a measured one from the Crystallography Open Database"}, "ground_state": {"method": "r²SCAN+rVV10", "program": "dft", "energy_above_hull_meV_per_atom": 193, "magnetic_order": "none"}, "notes_on_the_results": {"notes": ["Every transition is moved up by 1.29 eV, which makes the least direct gap 7.28 eV, as in HSE06. That is also its band gap, to within 0.02 eV.", "The transition across r²SCAN+rVV10's least direct gap, at Γ, is forbidden or nearly so: its Kane energy 2|p|²/m is under 0.01 eV. The first transition at that point whose mean Kane energy is 1 eV or more lies 2.49 eV higher.", "Direct absorption that is under 1 per μm, but can still matter in a thick piece, begins at the least direct gap of 7.28 eV.", "The polarisations' onsets lie close together: their spread, from where one reaches 1 per μm to where all do, is 0.04 eV.", "The remaining notes are on the crystal's structure and ground state.", "Its volume ends 8% smaller than in the measured structure from which it began. The calculation leaves out thermal and zero-point expansion."]}, "run_times": {"this_property": ["HSE06 single point with band energies (60 atoms, 12 k-points, bands at 7 k-points): 35 s on 16 vCPUs (AMD EPYC).", "r²SCAN+rVV10 single point with independent-particle optics (60 atoms, 40 k-points, 214 bands, k·p interpolation between the k-points): 55 s on 16 vCPUs (AMD EPYC).", "r²SCAN+rVV10 single point with independent-particle optics (60 atoms, 40 k-points, 1 k-point for the optics, 95 empty bands): 30 s on 16 vCPUs (AMD EPYC).", "Together these used 32 vCPU-minutes."]}}